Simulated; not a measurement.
{"formula": "Ba3SrZn2W2O12", "space_group": "R3m", "property": "point defect", "of": {"defect": "Li on Sr's site"}, "method": {"name": "r²SCAN supercell at one k-point, searched from several starting structures in PBEsol, corrected for its size, and set against HSE06's band edges", "program": "VASP 6.6.1, with our DFT code for the band edges and the permittivity, and pydefect 0.10.1 for the correction", "known_error": "Twenty-four acceptors' levels were 0.26 eV from measured ones on average, and mostly too deep; formation energies were 0.5 eV off for Schottky and Frenkel pairs, nearly all in halides, and a like calculation of neutral oxygen vacancies was 0.8 eV off."}, "notes": ["Charges from +1 to −1 were calculated, in a supercell of 60 atoms whose images lie 9.9 Å apart. There, at one mean-value k-point, away from Γ, VASP relaxed ten defect structures with PBEsol, and then, with r²SCAN, the best at each charge that the defect held. A relaxation stops, often at its first step in the second functional, once it is predicted to gain under 4 meV more in the first or 8 meV in the second, and that gain is counted. One that runs out of steps may have up to 50 meV left. The size correction (after Kumagai and Oba) uses a static permittivity of 34 to 36 by axis.", "This Li has no valence electron left to give once the defect's charge is −1, so at +1 the further holes are on the host's atoms. Only the nearest neighbours are listed, so longer bonds may be left out. In such a compound of W, HSE06's gap may be too wide as well as too narrow, and the levels' depths err with it. The edges' error also passes into the formation energies of charged states, and of those with a shallow or localised carrier.", "The remaining notes are on the crystal's structure and ground state.", "In a wide-gap oxide of Ti, V, Nb, Ta, Mo or W, the gap in r²SCAN is typically 0 to 15% below the measured edge of absorption, by our tests."], "caution": "Some of these results are doubtful; see the notes after them.", "structure": {"cell": {"a": 5.716, "c": 27.984}, "sites": [["Ba", "3a", 0, 0, 0], ["Ba", "3a", 0, 0, 0.2499], ["Ba", "3a", 0, 0, 0.4997], ["Sr", "3a", 0, 0, 0.7498], ["Zn", "3a", 0, 0, 0.1246], ["Zn", "3a", 0, 0, 0.6251], ["W", "3a", 0, 0, 0.3756], ["W", "3a", 0, 0, 0.8739], ["O", "9b", 0.1576, 0.8424, 0.8339], ["O", "9b", 0.1599, 0.8401, 0.3362], ["O", "9b", 0.1745, 0.8255, 0.0816], ["O", "9b", 0.1748, 0.8252, 0.5806]], "relaxed_in": "r²SCAN", "starting_structure": "a calculated one from the Materials Project"}, "values": {"host_band_gap_eV": 4.48, "stable_charges": [1, -1], "further_charges_may_be_stable": true, "transition_levels": [{"charges": "+1/-1", "above_valence_band_eV": 0.79, "below_conduction_band_eV": 3.7}], "formation_energy_with_fermi_level_at_valence_band_top_eV": {"+1": 2.01, "-1": 3.59}, "formation_energy_with_fermi_level_in_mid_gap_eV": 1.34, "growth_for_these_energies": {"favours_the_defect": "most", "chemical_potentials_from_elements_at_0_K_eV": {"Li": -2.72, "Sr": -5.37}, "in_equilibrium_with": ["the phases into which the crystal would decompose, in its place", "O₂ gas at 1000 K and 1 bar", "solid Sr₂ZnWO₆ from the Materials Project", "solid ZnO from the Materials Project", "solid Li₄WO₅ (structure by analogy)", "solid SrWO₄ from the Materials Project"]}}, "ground_state": {"method": "r²SCAN", "program": "our DFT code", "energy_above_hull_meV_per_atom": 6, "magnetic_order": "none"}, "notes_on_the_results": {"notes": ["Aligned by the mean electrostatic potential, HSE06's valence-band top lies 0.83 eV below r²SCAN's, and its conduction-band bottom 0.35 eV above r²SCAN's, whose gap is 3.31 eV with the supercell's settings. These values leave out spin–orbit coupling, which narrows the ground state's gap by 0.09 eV. Unless it is said below, a deep level stays put while those edges move, so its depth changes by that edge's shift.", "The level (+1/−1) takes more than one electron at once, but there the charge 0 lies 0.01 eV higher with its hole self-trapped (and its self-interaction taken out), so near that a negative U isn't shown.", "At a charge of −1, it has 4 O at 2.13 to 2.17 Å, where Sr had 12 O at 2.83 to 2.86 Å (of which 8 O are now 3.14 to 3.86 Å away), and lies 1.1 Å off the site. At a charge of +1, it has 6 O at 2.07 to 2.89 Å, where Sr had 12 O at 2.83 to 2.86 Å (of which 6 O are now 3.16 to 3.68 Å away), and lies 0.9 Å off the site, and one O atom has moved 1.4 Å towards the defect's site, and two O have formed a bond of 1.50 Å.", "These energies put the crystal 6 meV per atom above its competing phases of other formulas, which is within the functional's error, so it is taken as level with them, which narrows the chemical potentials' range or fixes them.", "The following capture's numbers are only for information, and aren't settled, since one of its two states is never stable. At a charge of 0 the defect can capture an electron from the conduction-band bottom, which frees 3.71 eV. The atoms then rearrange, by 7.2 amu^½ Å in mass-weighted distance, and give 1.26 eV to phonons, so the emission peaks at 2.44 eV. Of that relaxation, 0.40 eV is the correction for the cell's size, mostly for the ions' polarisation beyond it. The motion and its forces are only those within the cell. An atom moves by 1.5 Å or more, so that distance is too long if a like site lies nearer. By the forces that set off that motion, the phonons' mean energy is 48 meV, and so the Huang–Rhys factor is 26. That makes the band 0.58 eV wide at half its height in the cold, and 0.68 eV at 300 K. The two states' parabolas cross 1.2 eV up, which is the classical barrier to capture without light. Any error in HSE06's gap passes into these energies. This capture is at the level (0/−1), 0.78 eV above the valence-band top and 3.71 eV below the conduction-band bottom. That isn't among the levels above, since the state at a charge of 0 misses being stable by 0.01 eV where it comes nearest. In that state the hole traps itself. 60% of its orbital is on one O, with 21% on another O nearby. The first O's bond to W, of 1.91 Å, lengthens by 0.17 Å, its bond to Zn, of 2.13 Å, shortens by 0.04 Å, its 2 bonds to Sr, of 2.80 to 2.93 Å, change by between −0.14 and +0.30 Å, and its 2 bonds to Ba, of 2.86 Å, lengthen by 0.01 Å. The O moves 0.23 Å relative to those neighbours. Farther out, one Li at 4.53 Å moves most, by 2.21 Å.", "With the Fermi level at the valence-band top, the formation energy is 2.81 eV at a charge of 0. By these runs that charge is never stable.", "O₂ is taken as no richer than at 1000 K and 1 bar, and all else is at 0 K. With the Fermi level less than 0.90 eV below the conduction-band bottom its energy is below zero, so it would form until it had pushed the Fermi level back."]}, "run_times": {"this_property": ["Our DFT code, r²SCAN single point (20 atoms, 32 k-points): 15 s on 4 vCPUs (Intel Xeon).", "Our DFT code, HSE06 single point with band energies (20 atoms, 25 k-points, bands at 3 k-points): 63 s on 16 vCPUs (AMD EPYC).", "Our DFT code, r²SCAN single point with band energies (20 atoms, 108 k-points, bands at 4 k-points): 24 s on 4 vCPUs (Intel Xeon).", "Our DFT code, r²SCAN DFPT Γ-point phonons, permittivity and Born charges with their ground state (20 atoms, 32 k-points, further k-points of its own for the field's response): 41 s on 16 vCPUs (AMD EPYC).", "pydefect, finite-size charge corrections, 22 runs: 2 to 3 s each on 4 vCPUs, summing to 50 s.", "Its runs, timed or not, include those on the perfect crystal, and any on an element, but not those behind its hull of competing phases."]}}